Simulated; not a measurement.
{"material": "amorphous Al₀.₉Y₀.₁O₁.₅ on GaN", "family": "amorphous insulators on GaN and silicon carbide", "design": {"channel": "GaN", "host": "Al", "guest": "Y", "share": 0.1, "nitrogen": 0}, "what": "one cell of amorphous Al₀.₉Y₀.₁O₁.₅", "formula": "Al43Y5O72", "method": "Quenched from the melt with the learned potential PET-MAD, which also gave the vibrations, and relaxed with its cell in r²SCAN (our DFT code). The gap with vibrations is from one snapshot, so its difference from the gap at rest is noisy. A gap is at Γ. It passes over one filled level for every 20 anions, and up to as many empty ones that are spread over fewer than ten atoms. Our DFT code is version 0.2.0, and VASP is version 6.6.1, in our patched build r10. PET-MAD gives forces in two ways, as the gradient of its energy and by a quicker direct prediction, which needn't agree with it. This cell was quenched with the gradient, and the glasses in the method's own check against measurements with the direct forces. The optical permittivity is from r²SCAN in VASP.", "check_against_measurements": {"summary": "Barriers for holes were compared with 18 photoemission values from three groups, mostly of simple oxides on GaN. A change of insulator within one group's values was 0.63 eV off, against 1.03 eV for predicting no change, but among the metal oxides alone it was hardly better than predicting no change. Barriers for electrons failed the same check (1.6 eV off, no better than no change), and oxynitrides, the interface's own dipole and the other properties are unchecked.", "properties": {"barrier for holes": {"bar": "missed, with an error in a change of 0.63 eV, where 0.5 was allowed and predicting no change gives 1.03", "least_change_taken_as_resolved": "0.65 eV"}}, "failed": {"barrier for electrons": "an error in a change of 1.63 eV, against a bar of 0.50 and 1.60 for predicting no change"}}, "known_limit": "Against 12 measured cases on GaN and SiC, ten of this method's conduction edges were within about 0.8 eV, as often high as low. MgO's was about 3 eV too low, and that of an oxide of Al and Ti 1.5 eV too high. So a change in the barrier for electrons between insulators was no better than predicting none.", "caveats": ["By our own rule, a cell is partly crystallised if its cations' strongest Bragg peak is over half a perfect crystal's. Glassy ones have 0.15 to 0.4 of it, and some lie between.", "The hybrid's gaps of these glasses can miss those of real films by about 2 eV either way. Silica's is 9.9 eV against a measured 8.9 (Afanas'ev and Stesmans, 2000), and MgO's barriers on GaN are 2.3 eV for holes and 0.1 for electrons, against a measured 1.2 and 2.8 (Supardan and colleagues, 2019)."], "quench_ps": 13.8, "partly_crystallised": false, "density_g_cm3": 3.144, "optical_permittivity_zz": 2.75, "gap_ev": {"r2scan": 4.486, "hse06": 5.551, "dielectric_dependent_pbe0": 7.422, "dielectric_dependent_pbe0_with_vibrations": 7.051}, "cations": {"Al": {"anions_around": 4.279, "median_bond_angstrom": 1.786}, "Y": {"anions_around": 6.6, "median_bond_angstrom": 2.327}}, "largest_force_left_ev_angstrom": 0.022, "structure_from_learned_potential": {"lattice_angstrom": [[11.332, 0.0, 0.0], [0.0, 11.332, 0.0], [0.0, 0.0, 11.332]], "sites_fractional": [["Al", 0.8017, 0.6657, 0.5183], ["O", 0.4542, 0.2145, 0.0644], ["Al", 0.8687, 0.8549, 0.3435], ["O", 0.6306, 0.029, 0.1156], ["O", 0.6087, 0.6205, 0.2996], ["O", 0.2879, 0.8409, 0.6115], ["O", 0.8087, 0.4182, 0.3855], ["Al", 0.0185, 0.2792, 0.0758], ["O", 0.2427, 0.4035, 0.6403], ["Al", 0.6125, 0.7621, 0.2384], ["O", 0.1472, 0.7964, 0.8357], ["Y", 0.0652, 0.5088, 0.6398], ["O", 0.0995, 0.1895, 0.7777], ["O", 0.6934, 0.5039, 0.9751], ["Al", 0.9757, 0.2128, 0.6971], ["O", 0.9083, 0.8948, 0.7767], ["O", 0.8319, 0.6942, 0.3676], ["O", 0.7283, 0.8724, 0.2534], ["O", 0.7097, 0.0265, 0.6925], ["O", 0.6533, 0.6438, 0.5426], ["O", 0.0303, 0.1199, 0.3958], ["O", 0.2119, 0.4999, 0.1565], ["O", 0.5128, 0.0675, 0.8641], ["O", 0.696, 0.9349, 0.9182], ["O", 0.1697, 0.3559, 0.4026], ["Al", 0.5659, 0.1209, 0.0081], ["Al", 0.7288, 0.2994, 0.3186], ["O", 0.5851, 0.2393, 0.6977], ["Al", 0.3212, 0.4743, 0.763], ["Al", 0.5427, 0.579, 0.4445], ["Al", 0.8987, 0.9384, 0.6122], ["Y", 0.5221, 0.3823, 0.9574], ["Al", 0.8142, 0.2209, 0.9282], ["O", 0.1581, 0.5154, 0.8206], ["O", 0.433, 0.6667, 0.5045], ["O", 0.3368, 0.4862, 0.9337], ["Al", 0.4562, 0.1698, 0.756], ["Al", 0.1268, 0.0189, 0.4734], ["O", 0.8991, 0.5483, 0.5416], ["O", 0.3503, 0.2643, 0.8189], ["O", 0.7422, 0.4224, 0.6688], ["Al", 0.7865, 0.4445, 0.0834], ["Al", 0.3039, 0.6872, 0.5784], ["O", 0.1003, 0.6136, 0.0106], ["Al", 0.1664, 0.8868, 0.7114], ["O", 0.0373, 0.336, 0.2186], ["O", 0.9236, 0.0966, 0.6064], ["O", 0.5147, 0.6649, 0.9024], ["Al", 0.2084, 0.2151, 0.8779], ["O", 0.9716, 0.6406, 0.7721], ["Al", 0.3863, 0.9297, 0.6926], ["O", 0.1726, 0.7319, 0.26], ["O", 0.4923, 0.8462, 0.2793], ["O", 0.431, 0.0679, 0.6372], ["Al", 0.3678, 0.9395, 0.289], ["Al", 0.3755, 0.1139, 0.4998], ["Al", 0.5962, 0.3924, 0.6649], ["Al", 0.0996, 0.8774, 0.26], ["Al", 0.8598, 0.7426, 0.7549], ["Al", 0.1934, 0.6545, 0.1305], ["O", 0.653, 0.7509, 0.0822], ["O", 0.6631, 0.2325, 0.9574], ["Al", 0.6131, 0.9634, 0.7926], ["Al", 0.5618, 0.4935, 0.2197], ["Al", 0.2362, 0.2996, 0.526], ["O", 0.213, 0.9496, 0.3508], ["O", 0.4888, 0.5238, 0.092], ["O", 0.8326, 0.9644, 0.4575], ["O", 0.847, 0.784, 0.6052], ["O", 0.3881, 0.2664, 0.4987], ["O", 0.9537, 0.9425, 0.2445], ["O", 0.0702, 0.9322, 0.5972], ["O", 0.3573, 0.9904, 0.1427], ["O", 0.0317, 0.1382, 0.1388], ["O", 0.3417, 0.6235, 0.7141], ["O", 0.2419, 0.1112, 0.9857], ["O", 0.1114, 0.9078, 0.1003], ["O", 0.0211, 0.8157, 0.395], ["Y", 0.628, 0.0439, 0.3099], ["Al", 0.9751, 0.9976, 0.1002], ["O", 0.7767, 0.235, 0.524], ["Al", 0.7177, 0.8972, 0.0807], ["Al", 0.8363, 0.3961, 0.5488], ["Al", 0.1836, 0.4739, 0.9844], ["O", 0.4632, 0.4617, 0.3314], ["O", 0.8793, 0.3287, 0.0219], ["Y", 0.5413, 0.6643, 0.706], ["Al", 0.8752, 0.1219, 0.4469], ["O", 0.3109, 0.7205, 0.0519], ["O", 0.2745, 0.9729, 0.7897], ["O", 0.6767, 0.3862, 0.1881], ["O", 0.8376, 0.224, 0.7766], ["O", 0.1363, 0.3255, 0.9809], ["O", 0.2223, 0.1316, 0.5276], ["O", 0.8962, 0.0923, 0.9638], ["O", 0.1666, 0.6429, 0.524], ["O", 0.2479, 0.1943, 0.2382], ["Al", 0.0936, 0.6561, 0.8622], ["Al", 0.322, 0.1424, 0.1166], ["O", 0.0375, 0.5529, 0.3354], ["O", 0.8708, 0.8902, 0.039], ["Al", 0.408, 0.6156, 0.9979], ["O", 0.5524, 0.437, 0.5244], ["Al", 0.0973, 0.6835, 0.3933], ["O", 0.7264, 0.7044, 0.8199], ["Al", 0.8793, 0.5481, 0.3161], ["Al", 0.849, 0.9596, 0.9002], ["Al", 0.7326, 0.1776, 0.6659], ["Al", 0.0994, 0.1977, 0.2754], ["O", 0.9777, 0.34, 0.6072], ["O", 0.5159, 0.8588, 0.7317], ["O", 0.4949, 0.4555, 0.7652], ["O", 0.7971, 0.1595, 0.3092], ["O", 0.4405, 0.0382, 0.3871], ["Al", 0.6614, 0.6561, 0.9537], ["Y", 0.2589, 0.9138, 0.9821], ["O", 0.8626, 0.5422, 0.1661], ["Al", 0.492, 0.3409, 0.419], ["Al", 0.1324, 0.4398, 0.2802], ["O", 0.5879, 0.2408, 0.355]]}, "structure_after_r2scan": {"lattice_angstrom": [[11.457, 0.16, 0.193], [0.16, 11.29, 0.041], [0.193, 0.041, 11.261]], "sites_fractional": [["Al", 0.7951, 0.6622, 0.5241], ["O", 0.457, 0.2161, 0.0596], ["Al", 0.8621, 0.8526, 0.3461], ["O", 0.6324, 0.0304, 0.1207], ["O", 0.6137, 0.6174, 0.2984], ["O", 0.3089, 0.8318, 0.6202], ["O", 0.8147, 0.4217, 0.3864], ["Al", 0.017, 0.2825, 0.0774], ["O", 0.242, 0.4034, 0.6429], ["Al", 0.6061, 0.7604, 0.2376], ["O", 0.147, 0.8019, 0.8392], ["Y", 0.0646, 0.5034, 0.6442], ["O", 0.0986, 0.1836, 0.7792], ["O", 0.6923, 0.5042, 0.9762], ["Al", 0.9812, 0.196, 0.6903], ["O", 0.8957, 0.8982, 0.7707], ["O", 0.8293, 0.692, 0.3727], ["O", 0.7225, 0.8659, 0.2547], ["O", 0.7135, 0.0347, 0.6806], ["O", 0.6492, 0.6346, 0.5476], ["O", 0.0346, 0.1179, 0.3902], ["O", 0.2058, 0.502, 0.155], ["O", 0.5161, 0.0723, 0.862], ["O", 0.6986, 0.9465, 0.9187], ["O", 0.1754, 0.3784, 0.4099], ["Al", 0.5719, 0.1191, 0.0066], ["Al", 0.7373, 0.3016, 0.3226], ["O", 0.5765, 0.237, 0.6953], ["Al", 0.3172, 0.4681, 0.767], ["Al", 0.5453, 0.5754, 0.4437], ["Al", 0.8449, 0.9517, 0.6171], ["Y", 0.5244, 0.3816, 0.9571], ["Al", 0.8197, 0.2171, 0.9296], ["O", 0.1558, 0.5155, 0.8241], ["O", 0.4321, 0.6569, 0.5067], ["O", 0.3346, 0.4864, 0.9367], ["Al", 0.4494, 0.1696, 0.7548], ["Al", 0.1333, 0.0253, 0.4767], ["O", 0.889, 0.5442, 0.5624], ["O", 0.3431, 0.2704, 0.8143], ["O", 0.7397, 0.3807, 0.6698], ["Al", 0.7873, 0.446, 0.0813], ["Al", 0.3014, 0.6806, 0.5793], ["O", 0.0975, 0.6208, 0.0119], ["Al", 0.1825, 0.8884, 0.7145], ["O", 0.0394, 0.3347, 0.2224], ["O", 0.9312, 0.0827, 0.5944], ["O", 0.5115, 0.665, 0.9039], ["Al", 0.2041, 0.2175, 0.8765], ["O", 0.9754, 0.6479, 0.7704], ["Al", 0.398, 0.9289, 0.6921], ["O", 0.1658, 0.732, 0.2644], ["O", 0.4776, 0.8304, 0.2781], ["O", 0.4291, 0.0697, 0.6336], ["Al", 0.3688, 0.9408, 0.2861], ["Al", 0.377, 0.1164, 0.4952], ["Al", 0.5909, 0.3895, 0.6631], ["Al", 0.095, 0.8803, 0.2663], ["Al", 0.8581, 0.7449, 0.7523], ["Al", 0.1862, 0.6591, 0.1312], ["O", 0.6492, 0.7533, 0.0794], ["O", 0.6686, 0.2308, 0.9562], ["Al", 0.62, 0.9697, 0.7902], ["Al", 0.564, 0.4944, 0.2178], ["Al", 0.2403, 0.3064, 0.523], ["O", 0.2129, 0.9509, 0.3479], ["O", 0.4869, 0.5216, 0.093], ["O", 0.8087, 0.9706, 0.4514], ["O", 0.8269, 0.7894, 0.6043], ["O", 0.3914, 0.2691, 0.4969], ["O", 0.9458, 0.9434, 0.2469], ["O", 0.1044, 0.9377, 0.5987], ["O", 0.3607, 0.9918, 0.1382], ["O", 0.0322, 0.1378, 0.1346], ["O", 0.3369, 0.6172, 0.717], ["O", 0.2456, 0.1155, 0.9844], ["O", 0.1094, 0.9083, 0.1041], ["O", 0.0114, 0.8175, 0.4007], ["Y", 0.6411, 0.0485, 0.3168], ["Al", 0.9719, 0.9971, 0.1011], ["O", 0.7873, 0.2318, 0.5151], ["Al", 0.7173, 0.8958, 0.0837], ["Al", 0.8436, 0.3901, 0.5478], ["Al", 0.1806, 0.4773, 0.9875], ["O", 0.4666, 0.4632, 0.3324], ["O", 0.88, 0.3273, 0.02], ["Y", 0.5287, 0.6666, 0.7054], ["Al", 0.8802, 0.1177, 0.4376], ["O", 0.3061, 0.7211, 0.0532], ["O", 0.2879, 0.9698, 0.7948], ["O", 0.6826, 0.3882, 0.1915], ["O", 0.8445, 0.2055, 0.7765], ["O", 0.1323, 0.3296, 0.9802], ["O", 0.2247, 0.1424, 0.5188], ["O", 0.8998, 0.0873, 0.97], ["O", 0.1632, 0.6448, 0.5286], ["O", 0.248, 0.1973, 0.2344], ["Al", 0.093, 0.6619, 0.862], ["Al", 0.3258, 0.1446, 0.1116], ["O", 0.0306, 0.5564, 0.3382], ["O", 0.8699, 0.8853, 0.0412], ["Al", 0.4039, 0.6136, 0.0001], ["O", 0.5605, 0.4322, 0.5206], ["Al", 0.0911, 0.6843, 0.3992], ["O", 0.7273, 0.7043, 0.8207], ["Al", 0.8779, 0.5507, 0.3097], ["Al", 0.8519, 0.9583, 0.904], ["Al", 0.7326, 0.2014, 0.6664], ["Al", 0.1005, 0.1897, 0.2655], ["O", 0.9809, 0.3316, 0.6074], ["O", 0.5308, 0.8642, 0.729], ["O", 0.4965, 0.4573, 0.7668], ["O", 0.8069, 0.1623, 0.3], ["O", 0.4442, 0.0393, 0.38], ["Al", 0.657, 0.657, 0.9517], ["Y", 0.2604, 0.9154, 0.9859], ["O", 0.8649, 0.5417, 0.1598], ["Al", 0.4965, 0.3409, 0.4178], ["Al", 0.1291, 0.4415, 0.2814], ["O", 0.5979, 0.241, 0.3584]]}, "run_times": ["r²SCAN and HSE06 on the channel's crystal in our DFT code (4 atoms): 11 s on 16 vCPUs (Intel Xeon).", "melt and quench of the insulator on the channel with PET-MAD, 10 runs (302 atoms): 955 to 2,778 s each on 16 vCPUs (AMD EPYC, Intel Xeon).", "r²SCAN relaxation of the stack in our DFT code, 10 runs (392 atoms): 277 to 527 s each on 16 vCPUs (AMD EPYC, Intel Xeon).", "melt, quench and vibrations of the glass with PET-MAD, on its energy's gradient, 6 runs (120 atoms): 4,502 to 6,477 s each on 4 vCPUs (AMD EPYC).", "r²SCAN relaxation of the glass in our DFT code, 6 runs (120 atoms): 83 to 500 s each on 16 vCPUs (AMD EPYC, Intel Xeon).", "levels of the glass in our DFT code, once with HSE06 and twice with dielectric-dependent PBE0, 6 runs (120 atoms): 126 to 377 s each on 16 vCPUs (AMD EPYC, Intel Xeon)."]}